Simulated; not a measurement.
{"formula": "MgCr2Pd8", "space_group": "C2/m", "property": "magnetic ground state among collinear orders", "method": {"name": "r²SCAN", "program": "dft", "known_error": "On metals of V to Ni other than oxides and halides in our tests, it told rightly whether a magnet has a net moment or is an antiferromagnet in 82 of 96, made strong magnets' net moments 14% too large on average, and gave moments to 13 of 22 that have no magnetic order. Its competing phases and elements may have used any of our builds. Put on one zero, their energies agreed within 0.13 meV per atom in nine of ten, but about one magnetic run in fifty ended in another state."}, "notes": ["The moments are spins alone, and a site's is that within a sphere whose radius is about 0.4 of its atom's shortest bond.", "A label such as Pd1 counts that element's sites, in the structure's order.", "r²SCAN puts the magnetic metals Cr, Fe and Co too low in energy beside many of their compounds, so one that has been made can seem unstable, most of all where that element is among its competing phases.", "Plain r²SCAN's moments in the antiferromagnetic metals that we tested were about right where the measured ones are large, but 1 to 2 μB too high where those are about 2 μB or less. Plain r²SCAN also gives moments, small or large, to many metals that have no magnetic order."], "caution": "Some of these results are doubtful; see the notes after them.", "values": {"magnetic_order": "antiferromagnetic", "kind_of_order_is_decided_in_this_method": true, "net_moment_μB_per_formula_unit": 0.0, "site_moments_μB": {"Cr": [3.25, -3.25], "Pd1": [0.04, -0.04]}, "list_of_orders": [{"order": "the ground state's order (spins opposed in all of the Cr–Cr pairs at 2.95 Å, all at 5.94 Å and none at 6.21 Å)", "energy_meV_per_magnetic_atom": -117}, {"order": "spins opposed in all of the Cr–Cr pairs at 2.95 Å, none at 5.94 Å and none at 6.21 Å", "energy_meV_per_magnetic_atom": -116}, {"order": "spins opposed in half of the Cr–Cr pairs at 2.95 Å, none at 5.94 Å and none at 6.21 Å", "energy_meV_per_magnetic_atom": -100}, {"order": "spins opposed in half of the Cr–Cr pairs at 2.95 Å, none at 5.94 Å and all at 6.21 Å", "energy_meV_per_magnetic_atom": -100}, {"order": "parallel spins", "energy_meV_per_magnetic_atom": 0}]}, "structure": {"cell": {"a": 13.945, "b": 3.953, "c": 6.193, "beta": 106.26}, "sites": [["Mg", "2a", 0, 0, 0], ["Cr", "4i", 0.274, 0, 0.3588], ["Pd", "4i", 0.096, 0, 0.4608], ["Pd", "4i", 0.1816, 0, 0.9179], ["Pd", "4i", 0.3581, 0, 0.8059], ["Pd", "4i", 0.4548, 0, 0.2718]], "relaxed_in": "r²SCAN", "starting_structure": "a calculated one from the Alexandria database"}, "ground_state": {"method": "r²SCAN", "program": "dft", "energy_above_hull_meV_per_atom": 17}, "notes_on_the_results": {"notes": ["By their coarse meshes of k-points, the list's energies can be several meV off.", "Spins are opposed in all of the Cr–Cr pairs at 2.84 Å and in none at 3.95 Å. The spins form alternating (110) layers, 1.7 to 2.1 Å apart.", "This is the lowest state found from 12 collinear starts. The list's distances and energies, per Cr, are from rougher runs with fewer k-points, on the structure relaxed from parallel spins. With the two compared states relaxed and with the full k-points, this state lies 130 meV per Cr below parallel spins. The list leaves out further states, from −100 up.", "By our own fit to the orders' energies, the couplings compete. So a non-collinear order, which this search leaves out, may be lower."]}}